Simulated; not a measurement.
{"fragment": "CH3C(C)CHC(CH)CH3", "formula": "C7H8", "face": "Ru(10-15)", "about": "Part of a network of reactions for the thermal atomic layer deposition of Ru on itself. The slab was cut from the crystal at rev-vdW-DF2's lattice (a = 2.711, c = 4.276 Å), and is 7.2 Å thick, with its lowest 50% of atoms held. It has narrow (0001) terraces, between steps of both close-packed sorts. In rev-vdW-DF2's tests of this slab with Cl, CO and an adatom, a finer k-mesh than the energies' moved an energy of adsorption by up to 0.01 eV (0.6%), a wider cell (where the site was the same) by 0.01 eV (0.6%), and more held layers by 0.13 eV (7.0%), where the percentages are of those energies' mean size.", "method": "Plane-wave PAW DFT. rev-vdW-DF2 made the structures and vibrations, from starts that learned potentials proposed, and r²SCAN+rVV10, optB88-vdW and RPBE are single points on those structures. optB88-vdW is close kin to rev-vdW-DF2, so their agreement shows little, and RPBE has no dispersion, so it binds large fragments too weakly. A star marks what is adsorbed. Each fragment is alone in its cell on a clean face, where a film that grows is crowded and rough. Energies are electronic, with no zero-point energy unless they say so. The slab is Ru80, with its lowest 40 atoms held, in a cell of 1.35 nm² by 25 Å, with a dipole correction. Its k-mesh is 2×2 shifted for structures and 3×3 for energies, which are extrapolated from a Gaussian smearing of 0.2 eV. Each energy had a search for lower electronic states. rev-vdW-DF2's also tested for a magnet, and the other methods have spin only where it found one. Free molecules and solids were relaxed in rev-vdW-DF2 too, in cells and meshes of their own, and each method has one cutoff for them and the slab. Atoms count as bonded within 1.22 times the sum of their covalent radii plus 0.1 Å, and hollows of different stacking aren't told apart. Wavenumbers are with the slab held still, so by the reduced mass the stretch of a bond to one of its atoms is too low, by up to about half where that atom is much the lighter.", "search": "The learned potential PET-MAD relaxed 112 starts, which were made by docking it at random sites. It then tried 96 changes to the lowest. Another learned potential relaxed 144 more starts. DFT relaxed 5 of the proposed structures.", "known_errors": ["Against 9 binding energies of H, O and small molecules on Ru, Rh and Ir, derived from measurements, the mean absolute error was 0.33 eV (29% of the mean size) in rev-vdW-DF2, 0.49 (43%) in r²SCAN+rVV10, 0.33 (29%) in optB88-vdW and 0.29 (25%) in RPBE. In rev-vdW-DF2, all of them were too strong. RPBE's error is mostly that of NH₃ and two alkanes, which it binds too weakly or not at all. In rev-vdW-DF2, 7 differences between them of over 0.2 eV (0.61 on average) were 25% off, and 100% had the right sign. So rev-vdW-DF2 missed our pass mark (0.2 eV and 25%, with differences under 50% off and 85% right in sign). Trends between faces are barely tested. No measured case had a halogen, a precursor or a large ligand, or was on Mo or a compound.", "A random 75 early fragments were searched again, about three times as hard and from another seed. In rev-vdW-DF2 that found a state over 0.1 eV lower (3% of a mean formation energy) in 6 of them, by at most 0.8 eV. The larger ones among them had had about 50 to 65 starts on PET-MAD, where later ones have 112."], "first_starts_that_became_something_else_on_PET-MAD": {"cyclo[C(CH3)CH(C(C)(CH3))CH]*": 4, "cyclo[C(CH3)CCHC(CH3)CH]*": 2, "CH3C(C)CHC(C)CH3* + H*": 1}, "formation_energy_eV": {"reaction": "7 CH4(g) → CH3C(C)CHC(CH)CH3* + 10 H2(g)", "rev-vdW-DF2": 4.3, "r²SCAN+rVV10": 4.77, "optB88-vdW": 4.66, "RPBE": 7.29, "range": "2.99 eV, 57% of their mean size (0.47 eV without RPBE)", "signs": "agree"}, "in_rev-vdW-DF2": {"bonded": "C to 3 Ru (×2); C to 2 Ru (×2); C to 1 Ru (×3); H to 1 Ru (×3)", "bonds_to_the_slab_Å": {"C1–Ru(s)": [2.03, 2.04, 2.06], "C2–Ru(s)": [2.45, 2.53], "C3–Ru(s)": [2.51], "H4–Ru(s)": [1.94], "C7–Ru(s)": [2.13], "C9–Ru(s)": [2.37, 2.42], "C10–Ru(s)": [2.07, 2.09, 2.19], "H11–Ru(s)": [1.81], "C12–Ru(s)": [2.5], "H15–Ru(s)": [1.94]}, "own_bonds_Å": {"C1–C2": 1.46, "C2–C3": 1.51, "C3–H4": 1.17, "C2–C7": 1.46, "C7–C9": 1.46, "C9–C10": 1.49, "C10–H11": 1.23, "C9–C12": 1.51, "C12–H15": 1.16}, "bader_charge_e": -1.13, "bader_charges_e": {"C1": -0.48, "C2": -0.08, "C3": -0.03, "C7": -0.14, "C9": -0.1, "C10": -0.41, "C12": -0.03}, "work_function_eV": {"clean": 4.87, "with_it": 4.13}, "d_band_centre_of_the_bonded_atoms_when_clean_eV": -1.45, "largest_move_of_a_slab_atom_Å": 0.14, "wavenumbers_cm-1": "125 168 176 202 204 240 271 299 349 368 425 440 455 491 538 562 586 649 787 862 888 943 953 1021 1028 1100 1129 1208 1224 1305 1309 1344 1384 1386 1413 1503 1515 1810 2145 2252 2936 2953 3026 3030 3034", "poses_and_their_eV_above_it_on_the_structures_mesh": [["C to 3 Ru (×2); C to 2 Ru (×2); C to 1 Ru (×3); H to 1 Ru (×3)", 0.0], ["C to 3 Ru (×2); C to 1 Ru (×2); C to 2 Ru; H to 1 Ru (×2)", 0.07], ["C to 3 Ru (×2); C to 1 Ru (×3)", 0.18], ["C to 4 Ru; C to 1 Ru (×3); C to 2 Ru", 0.22]], "structure_Å": "C1 0.00 0.00 -0.01; C2 0.90 0.15 1.13; C3 1.23 -1.05 1.98; H4 2.01 -1.82 1.56; H5 0.35 -1.71 2.07; H6 1.62 -0.77 2.96; C7 1.29 1.46 1.63; H8 1.83 1.48 2.58; C9 0.81 2.75 1.14; C10 -0.26 2.80 0.11; H11 -1.28 2.76 0.78; C12 0.96 3.94 2.07; H13 1.55 3.69 2.97; H14 -0.03 4.33 2.36; H15 1.44 4.91 1.65; Ru(s) 0.14 1.45 -1.44; Ru(s) 0.43 -1.31 -1.50; Ru(s) -1.96 -0.19 -0.62; Ru(s) 2.51 1.67 -0.10; Ru(s) 2.67 -1.03 -0.08; Ru(s) 2.12 4.38 -0.09; Ru(s) -0.16 4.16 -1.46; Ru(s) -2.27 2.55 -0.71"}, "run_times": ["a search for a fragment's poses with the learned potential PET-MAD (95 atoms): 891 s on 16 vCPUs (AMD EPYC).", "relaxations with a learned potential, and not DFT (95 atoms): 38 s on one shared H100.", "rev-vdW-DF2 relaxation of a slab, 6 runs (80 to 95 atoms): 45 to 617 s each on 16 vCPUs (AMD EPYC, Intel Xeon).", "rev-vdW-DF2 single point on a slab, with a search for lower electronic states, 4 runs (80 to 95 atoms): 31 to 845 s each on 16 vCPUs (AMD EPYC, Intel Xeon).", "r²SCAN+rVV10 single point on a slab, with a search for lower electronic states, 2 runs (80 to 95 atoms): 170 to 228 s each on 16 vCPUs (AMD EPYC).", "optB88-vdW single point on a slab, with a search for lower electronic states, 2 runs (80 to 95 atoms): 45 to 94 s each on 16 vCPUs (AMD EPYC, Intel Xeon).", "RPBE single point on a slab, with a search for lower electronic states, 2 runs (80 to 95 atoms): 39 to 63 s each on 16 vCPUs (AMD EPYC).", "rev-vdW-DF2 force constants of an adsorbate by finite differences in the DFT code, 3 runs (95 atoms): 771 to 1,802 s each on 16 vCPUs (AMD EPYC, Intel Xeon)."]}